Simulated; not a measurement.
{"formula": "InGeTe3", "space_group": "R-3", "property": "point defect", "of": {"defect": "As on Te's site"}, "method": {"name": "r²SCAN+rVV10 supercell at one k-point, searched from several starting structures in PBEsol, corrected for its size, and set against HSE06's band edges", "program": "VASP 6.6.1, with our DFT code for the band edges and the permittivity, and pydefect 0.10.1 for the correction", "known_error": "Twenty-four acceptors' levels were 0.26 eV from measured ones on average, and mostly too deep; formation energies were 0.5 eV off for Schottky and Frenkel pairs, nearly all in halides, and a like calculation of neutral oxygen vacancies was 0.8 eV off."}, "notes": ["Charges from +3 to −1 were calculated, in a supercell of 50 atoms whose images lie 10.9 Å apart. There, at one mean-value k-point, away from Γ, VASP relaxed 18 defect structures with PBEsol, and then, with r²SCAN+rVV10, the best at each charge that the defect held. A relaxation stops, often at its first step in the second functional, once it is predicted to gain under 4 meV more in the first or 8 meV in the second, and that gain is counted. One that runs out of steps may have up to 50 meV left. The size correction (after Kumagai and Oba) uses a static permittivity of 10 to 22 by axis.", "The remaining notes are on the crystal's structure and ground state.", "Without spin–orbit coupling, a narrow gap in r²SCAN+rVV10 of a compound of Sb, Te, Hg or Tl can be too wide as well as too narrow.", "With spin–orbit coupling a gap in r²SCAN+rVV10 is usually too narrow, so it needn't be nearer the real one than the gap without."], "structure": {"cell": {"a": 7.144, "c": 21.591}, "sites": [["In", "6c", 0, 0, 0.1664], ["Ge", "6c", 0, 0, 0.4442], ["Te", "18f", 0.0012, 0.348, 0.4119]], "relaxed_in": "r²SCAN+rVV10", "starting_structure": "a calculated one from the Open Quantum Materials Database"}, "values": {"host_band_gap_eV": 1.15, "stable_charges": [1, -1], "transition_levels": [{"charges": "+1/-1", "above_valence_band_eV": 0.43, "below_conduction_band_eV": 0.72}], "formation_energy_with_fermi_level_at_valence_band_top_eV": {"+3": 0.62, "+2": 1.36, "+1": 0.51, "0": 1.32, "-1": 1.37}, "formation_energy_with_fermi_level_in_mid_gap_eV": 0.79, "growth_for_these_energies": {"favours_the_defect": "most", "chemical_potentials_from_elements_at_0_K_eV": {"As": -0.07, "Te": -0.16}, "in_equilibrium_with": ["solid In₂Te₃ from our own calculations", "solid GeAs₂ from the Materials Project", "solid GeAs from the Materials Project"]}}, "ground_state": {"method": "r²SCAN+rVV10", "program": "our DFT code", "energy_above_hull_meV_per_atom": 0, "magnetic_order": "none"}, "notes_on_the_results": {"notes": ["Aligned by the mean electrostatic potential, HSE06's valence-band top lies 0.18 eV below r²SCAN+rVV10's, and its conduction-band bottom 0.11 eV above r²SCAN+rVV10's, whose gap is 0.85 eV with the supercell's settings. These values leave out spin–orbit coupling, which narrows the ground state's gap by 0.16 eV. Unless it is said below, a deep level stays put while those edges move, so its depth changes by that edge's shift.", "The level (+1/−1) takes more than one electron at once (negative U), and there the charge 0 lies 0.38 eV higher.", "At a charge of −1, it has 1 Ge at 2.42 Å and 2 In at 2.73 Å, where Te had 1 Ge at 2.58 Å and 2 In at 3.01 Å. At a charge of +1, it has 1 In at 2.63 Å and 2 Te at 2.67 to 2.70 Å, where Te had 1 Ge at 2.58 Å and 2 In at 3.01 Å (of which 1 In is now 4.54 Å away and 1 Ge is now 3.48 Å away), and lies 2.0 Å off the site, and one In atom has moved 0.8 Å away from the defect's site.", "At a charge of +3 it or the atoms near it can rearrange, but the best such structure that was found misses being stable by 0.10 eV where it comes nearest: it has 3 Te at 2.65 to 2.68 Å, where Te had 1 Ge at 2.58 Å and 2 In at 3.01 Å (of which 2 In are now 3.84 to 4.06 Å away and 1 Ge is now 3.85 Å away), and lies 1.7 Å off the site.", "At a charge of +2, where it isn't stable, the last carriers may be the band's own, which only so small a cell holds near the defect. At a charge of +1 it has moved so far that it is really an interstitial beside a vacancy. Only the nearest neighbours are listed, so longer bonds may be left out."]}, "run_times": {"this_property": ["Our DFT code, r²SCAN single point, 2 runs (10 atoms): 7 s (50 k-points) and 13 s (128 k-points) on 4 vCPUs (AMD EPYC).", "Our DFT code, r²SCAN single point with band energies, 2 runs (10 atoms, 81 k-points): 7 s (bands at 60 k-points) and 8 s (bands at 88 k-points) on 16 vCPUs (AMD EPYC).", "Our DFT code, r²SCAN single point with band energies, 5 runs (10 atoms): from 10 s (81 k-points, bands at 7 k-points) to 23 s (81 k-points, bands at 19 k-points) on 4 vCPUs, summing to 69 s.", "Our DFT code, HSE06 single point with band energies (10 atoms, 4×4×4 k-mesh, bands at 3 k-points): 1.7 min on 16 vCPUs (AMD EPYC).", "Our DFT code, r²SCAN DFPT Γ-point phonons, permittivity and Born charges with their ground state (10 atoms, 81 k-points, 9×9×9 k-mesh for the density and further k-points of its own for the field's response): 2.8 min on 16 vCPUs (AMD EPYC).", "pydefect, finite-size charge corrections, 19 runs: 2 to 3 s each on 4 vCPUs (AMD EPYC), summing to 42 s.", "Its runs, timed or not, include those on the perfect crystal, and any on an element, but not those behind its hull of competing phases."]}}